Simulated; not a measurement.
{"material": "amorphous SiO₂/largely crystalline HfO₂ with an oxide layer of 75% Ta and 25% P", "family": "dipole layers between amorphous silica and largely crystalline hafnia", "design": {"dopant": "Ta", "codopant": "P", "share": 25}, "added_cations_1e14_per_cm2": {"P": 1.81, "Ta": 5.44}, "method": "Learned potentials made this structure. NEP89 quenched the two films, and PET-MAD relaxed them, and then, with every mass set to 25 u, melted the middle of the stack at 5000 K, held it at 3200 K for 4.5 ps, cooled it to 1400 K in 9 ps and then to 100 K, and relaxed it. r²SCAN at 500 eV (PAW, Γ point, dipole correction) then relaxed it for up to 12 steps, towards 0.12 eV/Å. Atoms tagged 0 stayed where the potentials put them, and those tagged 2 moved as one body. The undoped stacks' and crystalline oxides' values were calculated beforehand in the DFT code, with the same PAW files. A threshold shift is the vacuum step of a blank, which is the same stack with a layer of HfO₂, less this stack's. In trials with P alone, no chain of bonds joined the silica to the hafnia in 3 of 16 cells. The shift of such a cell is that of two separate faces with the oxide between them, and not of a bonded gate stack.", "check_against_measurements": "This method missed its check: for six elements, differences between mean shifts were 0.32 V off, where 0.25 was allowed and predicting no change gives 0.44. That supports a large change's direction, and not its size. The other quantities are unchecked.", "limits": "There is no silicon channel, gate metal or fixed charge, and the layer was put at the interface by hand. The potentials have no explicit long-range electrostatics. PET-MAD's energies favour large dipoles more than r²SCAN's do, so it probably exaggerates differences between layers. The slab's free faces can set its gap. The melt's height is fixed by an assumed volume for each oxide, which the added thickness mostly repeats.", "note": "This is one small glass. Its step scatters from glass to glass by 0.6 to 1.2 V, depending on the layer, so only the mean of many is a prediction. A state's shares are as the DFT code divides it among the atoms, and another division would give other shares.", "zero_of_the_shifts": "The blank only adds HfO₂ to HfO₂, which should shift nothing, yet its vacuum step lies 0.26 ± 0.05 V from that of the stack with no layer, for an unknown cause. So the zero of these shifts is unsure by about that much, and those from the blank were mostly more negative than the measured ones. This layer's mean shift is negative from the blank and positive from the stack with no layer, so the calculation doesn't show which way it moves a threshold.", "threshold_shift_of_all_cells_V": {"mean": -0.209, "standard_error": 0.077, "cells": 125, "mean_from_the_stack_with_no_layer": 0.042}, "r2SCAN": {"vacuum_step_hafnia_less_silica_eV": -1.581, "slab_gap_eV": 4.048, "highest_filled_state_shares": {"O": 0.95, "Si": 0.01, "Hf": 0.01, "P": 0.0, "Ta": 0.03}, "lowest_empty_state_shares": {"O": 0.37, "Si": 0.0, "Hf": 0.19, "P": 0.0, "Ta": 0.44}, "threshold_shift_V": -0.241, "largest_force_left_eV_per_angstrom": 0.114, "dopants": {"P": {"effective_coordination_number": 3.98, "oxygen_bond_angstrom": 1.534, "share_of_its_oxygens_on_Si": 0.12, "share_of_its_oxygens_on_Hf": 0.88}, "Ta": {"effective_coordination_number": 4.81, "oxygen_bond_angstrom": 1.918, "share_of_its_oxygens_on_Si": 0.29, "share_of_its_oxygens_on_Hf": 0.5}}, "Si_O_Si_bridges": 43, "oxygens_on_one_Si": 10, "O_O_bonds": 0}, "structure_from_the_learned_potentials": {"cell_angstrom": [10.5, 10.5, 30.0], "elements": "O O Si O O O O O O Si Si Si Si O O Si O Si O O O Si Si O O Si O O Si O O O O Si O Si Si O O Si O O O O O O O O Si O O O Si O O O O Si Si Si Si O Si Si O O O O O Si O O Hf O O Hf O Hf Hf O O O Hf Hf O O Hf O Hf O Hf O O O Hf O Hf O O O O O Hf O O O O O O O O O O O O O O O O Hf O O Hf Hf O O O Hf O O Hf Hf O O O Hf O O Hf Hf O Hf Hf Hf O O O O O O P Ta O O O Ta Ta Ta O O O O O O P Ta Ta O O O O O", "tags": "1100100101001000111011101110101010011110011010010110010101100001001110102121212121212111222222121111122122221112111121111112112222112222122121221111111111111111111111111111", "positions_angstrom": [[6.281, 5.196, 13.133], [4.207, 8.546, 10.021], [0.344, 5.976, 6.34], [9.718, 9.804, 5.529], [3.354, 2.213, 12.529], [4.152, 6.838, 8.027], [7.251, 0.693, 5.413], [8.344, 5.99, 11.794], [0.529, 8.757, 7.648], [8.324, 2.122, 11.065], [0.458, 9.596, 9.02], [3.5, 6.407, 6.6], [5.275, 5.355, 11.847], [6.832, 5.11, 6.89], [0.654, 3.058, 8.072], [5.507, 4.121, 6.759], [6.975, 10.336, 9.848], [8.258, 9.74, 10.656], [7.889, 5.884, 9.204], [6.113, 8.684, 8.033], [1.846, 2.231, 10.343], [5.499, 3.004, 9.778], [7.517, 6.676, 10.572], [4.323, 5.068, 6.143], [10.252, 9.254, 13.012], [2.9, 8.993, 10.885], [7.279, 7.498, 14.007], [5.189, 3.599, 8.267], [0.563, 2.094, 9.377], [5.562, 2.706, 5.887], [5.096, 4.072, 10.923], [8.28, 10.356, 7.616], [8.296, 3.013, 12.422], [6.818, 10.139, 8.3], [4.544, 0.043, 5.497], [3.172, 1.596, 11.05], [2.684, 1.833, 13.965], [3.871, 7.299, 14.643], [9.589, 9.455, 9.826], [5.759, 1.071, 6.05], [3.595, 9.379, 7.647], [3.848, 5.774, 12.455], [8.821, 5.729, 14.309], [9.48, 6.137, 7.27], [5.931, 6.479, 10.875], [8.721, 3.647, 7.62], [3.735, 7.748, 5.638], [1.582, 8.903, 9.963], [0.486, 8.895, 6.013], [9.689, 2.366, 10.202], [7.759, 8.234, 10.918], [1.92, 6.02, 6.818], [4.563, 8.34, 8.451], [8.933, 1.305, 14.304], [1.916, 9.595, 5.569], [7.049, 2.56, 10.115], [0.292, 7.362, 5.444], [3.017, 6.882, 13.258], [8.785, 2.869, 13.976], [8.717, 0.44, 6.145], [3.476, 9.358, 6.019], [0.119, 4.393, 5.862], [10.071, 3.192, 6.856], [7.64, 6.079, 13.247], [9.642, 1.796, 6.143], [0.574, 0.648, 8.644], [2.8, 8.132, 12.269], [4.447, 1.806, 10.073], [7.559, 5.864, 16.596], [8.234, 5.179, 7.757], [8.427, 0.557, 11.605], [5.866, 0.78, 7.646], [6.67, 5.85, 23.06], [6.698, 5.582, 20.947], [4.921, 6.963, 22.769], [2.526, 0.025, 16.558], [6.668, 4.477, 24.532], [3.057, 3.887, 16.658], [1.422, 3.186, 24.16], [2.033, 10.393, 18.619], [3.171, 4.477, 24.531], [6.712, 0.248, 20.93], [8.421, 8.436, 24.156], [1.355, 9.53, 20.275], [1.423, 9.692, 22.574], [0.03, 5.765, 20.91], [4.953, 4.367, 20.422], [4.79, 2.908, 18.927], [3.169, 5.85, 23.058], [3.17, 9.727, 24.532], [10.171, 0.603, 23.056], [10.17, 4.48, 24.533], [3.171, 2.036, 24.587], [6.671, 7.286, 24.585], [3.007, 6.548, 19.026], [1.422, 4.441, 22.576], [6.855, 6.695, 18.504], [4.866, 0.251, 19.035], [2.921, 1.958, 17.261], [1.238, 4.724, 16.2], [8.841, 9.367, 15.462], [8.419, 4.441, 22.577], [8.421, 3.186, 24.16], [2.34, 4.662, 18.674], [10.171, 2.038, 24.584], [3.17, 7.286, 24.583], [4.921, 1.715, 22.77], [10.171, 7.289, 24.584], [3.266, 3.023, 20.877], [9.941, 8.171, 20.913], [7.063, 4.569, 18.632], [8.419, 9.691, 22.572], [8.906, 6.534, 19.268], [10.197, 0.26, 20.878], [3.039, 0.25, 20.947], [9.742, 1.207, 17.287], [8.42, 6.966, 22.769], [6.457, 3.001, 20.827], [8.348, 2.166, 19.59], [3.227, 1.596, 19.35], [10.093, 3.431, 20.573], [4.936, 6.058, 19.056], [6.426, 1.636, 19.183], [6.67, 0.6, 23.06], [6.629, 8.295, 19.916], [7.95, 8.156, 17.376], [10.17, 9.729, 24.526], [1.422, 8.436, 24.156], [4.92, 9.688, 22.575], [1.422, 1.718, 22.769], [8.48, 9.711, 20.414], [8.115, 4.103, 20.467], [4.922, 4.439, 22.574], [6.671, 2.036, 24.586], [6.671, 9.727, 24.531], [4.921, 8.434, 24.158], [3.339, 0.631, 14.85], [8.42, 1.717, 22.769], [3.17, 0.6, 23.06], [1.568, 4.046, 20.526], [1.42, 6.966, 22.768], [4.993, 9.368, 20.477], [10.17, 5.852, 23.06], [4.922, 3.185, 24.158], [3.104, 5.622, 20.902], [0.756, 9.993, 15.934], [10.203, 3.68, 14.144], [1.339, 2.344, 19.315], [1.605, 6.208, 13.717], [10.204, 6.961, 15.807], [10.17, 6.944, 20.001], [10.321, 10.48, 14.254], [3.032, 0.022, 11.318], [7.703, 10.44, 18.572], [10.035, 9.348, 18.769], [9.05, 9.943, 17.34], [8.37, 7.381, 15.614], [10.013, 2.476, 18.71], [3.287, 8.32, 20.072], [3.233, 6.343, 16.892], [7.681, 3.48, 15.016], [0.976, 7.312, 19.24], [5.512, 7.377, 16.664], [3.476, 8.769, 16.659], [4.086, 7.439, 16.193], [6.857, 3.938, 16.667], [0.307, 5.378, 14.807], [6.884, 2.196, 17.303], [9.649, 3.989, 17.898], [1.173, 1.232, 13.702], [5.065, 4.22, 16.366], [2.79, 3.195, 14.832]]}, "structure_after_r2SCAN": {"cell_angstrom": [10.5, 10.5, 30.0], "elements": "O O Si O O O O O O Si Si Si Si O O Si O Si O O O Si Si O O Si O O Si O O O O Si O Si Si O O Si O O O O O O O O Si O O O Si O O O O Si Si Si Si O Si Si O O O O O Si O O Hf O O Hf O Hf Hf O O O Hf Hf O O Hf O Hf O Hf O O O Hf O Hf O O O O O Hf O O O O O O O O O O O O O O O O Hf O O Hf Hf O O O Hf O O Hf Hf O O O Hf O O Hf Hf O Hf Hf Hf O O O O O O P Ta O O O Ta Ta Ta O O O O O O P Ta Ta O O O O O", "tags": "1100100101001000111011101110101010011110011010010110010101100001001110102121212121212111222222121111122122221112111121111112112222112222122121221111111111111111111111111111", "positions_angstrom": [[6.336, 5.161, 13.102], [4.208, 8.532, 10.02], [0.344, 5.976, 6.34], [9.718, 9.804, 5.529], [3.448, 2.195, 12.486], [4.152, 6.838, 8.027], [7.251, 0.693, 5.413], [8.39, 5.958, 11.739], [0.529, 8.757, 7.648], [8.343, 2.108, 11.002], [0.458, 9.596, 9.02], [3.5, 6.407, 6.6], [5.31, 5.324, 11.838], [6.832, 5.11, 6.89], [0.654, 3.058, 8.072], [5.507, 4.121, 6.759], [6.967, 10.313, 9.85], [8.262, 9.723, 10.646], [7.884, 5.895, 9.185], [6.113, 8.684, 8.033], [1.882, 2.214, 10.327], [5.515, 2.984, 9.757], [7.531, 6.673, 10.559], [4.323, 5.068, 6.143], [10.312, 9.264, 12.864], [2.898, 8.976, 10.876], [7.36, 7.46, 13.931], [5.189, 3.599, 8.267], [0.593, 2.091, 9.368], [5.562, 2.706, 5.887], [5.123, 4.041, 10.916], [8.28, 10.356, 7.616], [8.334, 3.009, 12.343], [6.818, 10.139, 8.3], [4.544, 0.043, 5.497], [3.212, 1.568, 11.02], [2.776, 1.807, 13.916], [3.849, 7.367, 14.591], [9.575, 9.427, 9.795], [5.759, 1.071, 6.05], [3.595, 9.379, 7.647], [3.891, 5.749, 12.464], [8.889, 5.683, 14.256], [9.48, 6.137, 7.27], [5.95, 6.462, 10.873], [8.721, 3.647, 7.62], [3.735, 7.748, 5.638], [1.58, 8.905, 9.958], [0.486, 8.895, 6.013], [9.718, 2.364, 10.174], [7.762, 8.224, 10.935], [1.92, 6.02, 6.818], [4.563, 8.34, 8.451], [9.001, 1.261, 14.228], [1.916, 9.595, 5.569], [7.074, 2.547, 10.054], [0.292, 7.362, 5.444], [3.012, 6.845, 13.226], [8.822, 2.816, 13.881], [8.717, 0.44, 6.145], [3.476, 9.358, 6.019], [0.119, 4.393, 5.862], [10.071, 3.192, 6.856], [7.706, 6.026, 13.196], [9.642, 1.796, 6.143], [0.574, 0.648, 8.644], [2.771, 8.081, 12.235], [4.48, 1.77, 10.035], [7.516, 5.88, 16.49], [8.234, 5.179, 7.757], [8.445, 0.556, 11.564], [5.866, 0.78, 7.646], [6.441, 5.844, 22.94], [6.442, 5.563, 20.851], [4.692, 6.957, 22.649], [2.577, -0.028, 16.472], [6.44, 4.471, 24.412], [3.16, 3.826, 16.608], [1.194, 3.18, 24.04], [1.817, 10.391, 18.504], [2.943, 4.471, 24.411], [6.49, 0.263, 20.804], [8.192, 8.43, 24.036], [1.153, 9.54, 20.156], [1.195, 9.685, 22.453], [-0.098, 5.86, 20.836], [4.673, 4.381, 20.283], [4.514, 2.978, 18.736], [2.941, 5.844, 22.937], [2.942, 9.721, 24.412], [9.942, 0.597, 22.936], [9.942, 4.473, 24.413], [2.942, 2.03, 24.466], [6.442, 7.28, 24.465], [2.834, 6.616, 18.882], [1.194, 4.435, 22.456], [6.661, 6.696, 18.339], [4.62, 0.291, 18.918], [2.823, 1.906, 17.15], [1.235, 4.513, 16.216], [8.947, 9.302, 15.395], [8.19, 4.435, 22.457], [8.192, 3.18, 24.039], [2.224, 4.715, 18.598], [9.942, 2.032, 24.464], [2.941, 7.28, 24.462], [4.692, 1.709, 22.649], [9.942, 7.283, 24.464], [2.996, 3.039, 20.742], [9.708, 8.201, 20.814], [6.923, 4.599, 18.54], [8.19, 9.685, 22.452], [8.743, 6.539, 19.153], [9.978, 0.285, 20.779], [2.794, 0.275, 20.832], [9.694, 1.097, 17.163], [8.192, 6.96, 22.648], [6.174, 2.965, 20.647], [8.173, 2.18, 19.386], [2.938, 1.618, 19.23], [9.81, 3.764, 20.023], [4.744, 6.08, 18.959], [6.18, 1.657, 18.999], [6.442, 0.594, 22.939], [6.412, 8.303, 19.764], [7.795, 8.163, 17.227], [9.941, 9.723, 24.405], [1.193, 8.43, 24.036], [4.692, 9.682, 22.455], [1.194, 1.712, 22.649], [8.271, 9.746, 20.303], [7.809, 4.102, 20.361], [4.693, 4.433, 22.454], [6.443, 2.03, 24.465], [6.443, 9.721, 24.411], [4.693, 8.428, 24.038], [3.439, 0.611, 14.808], [8.192, 1.711, 22.648], [2.942, 0.594, 22.94], [1.339, 4.12, 20.35], [1.192, 6.96, 22.647], [4.802, 9.394, 20.349], [9.941, 5.845, 22.94], [4.693, 3.179, 24.038], [2.883, 5.662, 20.784], [0.952, 9.882, 15.67], [10.233, 3.617, 14.09], [1.062, 2.433, 19.073], [1.646, 6.129, 13.746], [10.237, 6.83, 15.848], [9.978, 6.987, 19.899], [10.408, 10.451, 14.141], [3.05, 0.001, 11.317], [7.432, 10.452, 18.448], [9.773, 9.353, 18.683], [8.789, 9.929, 17.257], [8.432, 7.328, 15.536], [9.733, 2.595, 18.361], [3.098, 8.35, 19.975], [3.131, 6.274, 16.749], [7.648, 3.406, 14.844], [0.786, 7.375, 19.14], [5.442, 7.278, 16.606], [3.457, 8.678, 16.743], [4.022, 7.382, 16.136], [6.948, 3.917, 16.518], [0.356, 5.265, 14.837], [6.7, 2.175, 17.162], [9.121, 3.815, 17.186], [1.26, 1.228, 13.625], [5.133, 4.268, 16.256], [2.903, 3.178, 14.777]]}, "run_times": ["melt and quench of 2 cells with the learned potential PET-MAD, 64 runs (172 atoms): 3,131 to 8,071 s each on 4 vCPUs (AMD EPYC).", "r²SCAN relaxation, 128 runs (172 atoms): 114 to 1,486 s each on 16 vCPUs (AMD EPYC, Intel Xeon).", "HSE06 single point, 4 runs (172 atoms): 612 to 1,026 s each on 16 vCPUs (AMD EPYC, Intel Xeon)."]}